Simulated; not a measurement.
{"series": "Core levels after a step on several surfaces: first Si(OEt)₄ binds at X–H and loses OEt as EtOH; and in this step H₂O replaces the grafted group's OEt with OH, releasing EtOH", "what_changes": "the surface", "about": "These values are gathered from the members' own records, and the series may have further members that aren't given here. A pair of members is compared in the methods that have both. The methods disagree on it if two put it in opposite orders, each by more than any stated margin, and it's otherwise too close to tell if one is within that margin. Signs are counted likewise. A percentage is null where the mean size is within the margin. Agreement between methods doesn't show that they're right.", "quantities": [{"quantity": "Si 2p3/2 binding energy from the clean face's vacuum level, in eV", "methods_and_checks": ["Plane-wave PAW DFT in VASP 6.6.1, as the difference of total energies with and without a core hole, corrected on a surface for the hole's periodic images. Each functional takes the same structure, which r²SCAN+rVV10 in our DFT code relaxed, mostly from a learned potential's proposal. Each element's binding energies are tied to one measured line, so the functionals' agreement on their size shows little, and it's their changes between members that test them. The runs have a frozen core, and on our test molecules r²SCAN's 2p shifts of Al, Si, P and S were on average 6 to 7% larger than all-electron PySCF's, by up to 0.6 eV, and some metals' were off by as large a share or more. A small shift whose initial- and final-state parts nearly cancel can be off by a larger one. A member with unlike atoms of an element gives the sort that its note names. Unless the quantity names an element, that atom can be of another element from one member to the next, as the one that binds comes first. Outside metals each face has its own zero, its vacuum level, so a change of binding energy between faces includes that of their potentials, and spectra wouldn't show it as it stands. Members can differ in their site and coverage, and their own records have the known errors."], "members": [{"member": "amorphous InGaZnO₄ with 6.9 OH per nm²", "note": "2p3/2 of Si in C4H11O3Si, bonded to 3 O, and to O of the surface; its sort is unchecked against measurements", "r²SCAN": 106.44, "HSE06": 106.49, "PBEsol": 106.24}, {"member": "amorphous SiO₂ with 4.1 OH per nm²", "note": "2p3/2 of Si in C4H11O3Si, bonded to 3 O, and to O of the surface; its sort is unchecked against measurements", "r²SCAN": 108.16, "HSE06": 108.21, "PBEsol": 107.95}, {"member": "hydroxylated monoclinic HfO₂(-111), with 2.3 terminal OH and 2.3 bridging OH per nm²", "note": "2p3/2 of Si in C4H11O3Si, bonded to 3 O, and to 2 O of the surface; its own record has a doubt; its sort is unchecked against measurements", "r²SCAN": 107.25, "HSE06": 107.3, "PBEsol": 107.04}, {"member": "α-cristobalite SiO₂(101) with 4.9 single silanols per nm²", "note": "2p3/2 of Si in C4H11O3Si, bonded to 3 O, and to O of the surface; its sort is unchecked against measurements", "r²SCAN": 108.44, "HSE06": 108.49, "PBEsol": 108.24}], "agreement": {"margin": 0.1, "all methods": {"on_each_member's_sign": {"agree": 4, "disagree": 0}, "on_each_pair's_order": {"agree": 6, "disagree": 0}}, "HSE06 against r²SCAN": {"on_each_member's_sign": {"agree": 4, "disagree": 0}, "on_each_pair's_order": {"agree": 6, "disagree": 0}, "mean_difference": 0.05, "mean_absolute_difference_as_percent_of_the_mean_size": 0.0, "mean_absolute_difference_in_changes_between_members_as_percent_of_their_mean_size": 0.0}, "PBEsol against r²SCAN": {"on_each_member's_sign": {"agree": 4, "disagree": 0}, "on_each_pair's_order": {"agree": 6, "disagree": 0}, "mean_difference": -0.205, "mean_absolute_difference_as_percent_of_the_mean_size": 0.2, "mean_absolute_difference_in_changes_between_members_as_percent_of_their_mean_size": 0.6}}}, {"quantity": "O 1s binding energy from the clean face's vacuum level, in eV", "methods_and_checks": ["Plane-wave PAW DFT in VASP 6.6.1, as the difference of total energies with and without a core hole, corrected on a surface for the hole's periodic images. Each functional takes the same structure, which r²SCAN+rVV10 in our DFT code relaxed, mostly from a learned potential's proposal. Each element's binding energies are tied to one measured line, so the functionals' agreement on their size shows little, and it's their changes between members that test them. The runs have a frozen core, and on our test molecules r²SCAN's 2p shifts of Al, Si, P and S were on average 6 to 7% larger than all-electron PySCF's, by up to 0.6 eV, and some metals' were off by as large a share or more. A small shift whose initial- and final-state parts nearly cancel can be off by a larger one. A member with unlike atoms of an element gives the sort that its note names. Unless the quantity names an element, that atom can be of another element from one member to the next, as the one that binds comes first. Outside metals each face has its own zero, its vacuum level, so a change of binding energy between faces includes that of their potentials, and spectra wouldn't show it as it stands. Members can differ in their site and coverage, and their own records have the known errors."], "members": [{"member": "amorphous InGaZnO₄ with 6.9 OH per nm²", "note": "1s of O in C4H11O3Si, bonded to H and Si; its sort is unchecked against measurements", "r²SCAN": 536.35, "HSE06": 536.33, "PBEsol": 536.36}, {"member": "amorphous SiO₂ with 4.1 OH per nm²", "note": "1s of O in C4H11O3Si, bonded to C and Si; the mean of 1 at 537.80 and 1 at 538.09 in r²SCAN; its sort is unchecked against measurements", "r²SCAN": 537.94, "HSE06": 537.94, "PBEsol": 538.01}, {"member": "hydroxylated monoclinic HfO₂(-111), with 2.3 terminal OH and 2.3 bridging OH per nm²", "note": "1s of O in C4H11O3Si, bonded to C and Si, and to Hf of the surface; its own record has a doubt; its sort is unchecked against measurements", "r²SCAN": 537.25, "HSE06": 537.24, "PBEsol": 537.33}, {"member": "α-cristobalite SiO₂(101) with 4.9 single silanols per nm²", "note": "1s of O in C4H11O3Si, bonded to H and Si; its sort is unchecked against measurements", "r²SCAN": 538.85, "HSE06": 538.83, "PBEsol": 538.82}], "agreement": {"margin": 0.1, "all methods": {"on_each_member's_sign": {"agree": 4, "disagree": 0}, "on_each_pair's_order": {"agree": 6, "disagree": 0}}, "HSE06 against r²SCAN": {"on_each_member's_sign": {"agree": 4, "disagree": 0}, "on_each_pair's_order": {"agree": 6, "disagree": 0}, "mean_difference": -0.0125, "mean_absolute_difference_as_percent_of_the_mean_size": 0.0, "mean_absolute_difference_in_changes_between_members_as_percent_of_their_mean_size": 0.9}, "PBEsol against r²SCAN": {"on_each_member's_sign": {"agree": 4, "disagree": 0}, "on_each_pair's_order": {"agree": 6, "disagree": 0}, "mean_difference": 0.0325, "mean_absolute_difference_as_percent_of_the_mean_size": 0.0, "mean_absolute_difference_in_changes_between_members_as_percent_of_their_mean_size": 4.8}}}, {"quantity": "C 1s binding energy from the clean face's vacuum level, in eV", "methods_and_checks": ["Plane-wave PAW DFT in VASP 6.6.1, as the difference of total energies with and without a core hole, corrected on a surface for the hole's periodic images. Each functional takes the same structure, which r²SCAN+rVV10 in our DFT code relaxed, mostly from a learned potential's proposal. Each element's binding energies are tied to one measured line, so the functionals' agreement on their size shows little, and it's their changes between members that test them. The runs have a frozen core, and on our test molecules r²SCAN's 2p shifts of Al, Si, P and S were on average 6 to 7% larger than all-electron PySCF's, by up to 0.6 eV, and some metals' were off by as large a share or more. A small shift whose initial- and final-state parts nearly cancel can be off by a larger one. A member with unlike atoms of an element gives the sort that its note names. Unless the quantity names an element, that atom can be of another element from one member to the next, as the one that binds comes first. Outside metals each face has its own zero, its vacuum level, so a change of binding energy between faces includes that of their potentials, and spectra wouldn't show it as it stands. Members can differ in their site and coverage, and their own records have the known errors."], "members": [{"member": "amorphous InGaZnO₄ with 6.9 OH per nm²", "note": "1s of C in C4H11O3Si, bonded to 2 H, O and C; its sort is unchecked against measurements", "r²SCAN": 290.9, "HSE06": 290.96, "PBEsol": 290.82}, {"member": "amorphous SiO₂ with 4.1 OH per nm²", "note": "1s of C in C4H11O3Si, bonded to 2 H, O and C; its sort is unchecked against measurements", "r²SCAN": 292.14, "HSE06": 292.19, "PBEsol": 292.09}, {"member": "hydroxylated monoclinic HfO₂(-111), with 2.3 terminal OH and 2.3 bridging OH per nm²", "note": "1s of C in C4H11O3Si, bonded to 2 H, O and C; its own record has a doubt; its sort is unchecked against measurements", "r²SCAN": 291.22, "HSE06": 291.28, "PBEsol": 291.16}, {"member": "α-cristobalite SiO₂(101) with 4.9 single silanols per nm²", "note": "1s of C in C4H11O3Si, bonded to 2 H, O and C; its sort is unchecked against measurements", "r²SCAN": 292.18, "HSE06": 292.22, "PBEsol": 292.12}], "agreement": {"margin": 0.1, "all methods": {"on_each_member's_sign": {"agree": 4, "disagree": 0}, "on_each_pair's_order": {"agree": 5, "disagree": 0, "too_close_to_tell": 1}}, "HSE06 against r²SCAN": {"on_each_member's_sign": {"agree": 4, "disagree": 0}, "on_each_pair's_order": {"agree": 5, "disagree": 0, "too_close_to_tell": 1}, "mean_difference": 0.0525, "mean_absolute_difference_as_percent_of_the_mean_size": 0.0, "mean_absolute_difference_in_changes_between_members_as_percent_of_their_mean_size": 1.5}, "PBEsol against r²SCAN": {"on_each_member's_sign": {"agree": 4, "disagree": 0}, "on_each_pair's_order": {"agree": 5, "disagree": 0, "too_close_to_tell": 1}, "mean_difference": -0.0625, "mean_absolute_difference_as_percent_of_the_mean_size": 0.0, "mean_absolute_difference_in_changes_between_members_as_percent_of_their_mean_size": 1.9}}}, {"quantity": "shift from the substrate's own line, of a surface atom that the species has changed, in eV", "methods_and_checks": ["Plane-wave PAW DFT in VASP 6.6.1, as the difference of total energies with and without a core hole, corrected on a surface for the hole's periodic images. Each functional takes the same structure, which r²SCAN+rVV10 in our DFT code relaxed, mostly from a learned potential's proposal. Each element's binding energies are tied to one measured line, so the functionals' agreement on their size shows little, and it's their changes between members that test them. The runs have a frozen core, and on our test molecules r²SCAN's 2p shifts of Al, Si, P and S were on average 6 to 7% larger than all-electron PySCF's, by up to 0.6 eV, and some metals' were off by as large a share or more. A small shift whose initial- and final-state parts nearly cancel can be off by a larger one. A member with unlike atoms of an element gives the sort that its note names. Unless the quantity names an element, that atom can be of another element from one member to the next, as the one that binds comes first. Outside metals each face has its own zero, its vacuum level, so a change of binding energy between faces includes that of their potentials, and spectra wouldn't show it as it stands. Members can differ in their site and coverage, and their own records have the known errors."], "members": [{"member": "amorphous InGaZnO₄ with 6.9 OH per nm²", "note": "1s of surface O bonded to Ga, and to Si of the species; its sort is unchecked against measurements", "r²SCAN": 0.83, "HSE06": 0.82, "PBEsol": 0.76}, {"member": "amorphous SiO₂ with 4.1 OH per nm²", "note": "1s of surface O bonded to Si, and to Si of the species; its sort is unchecked against measurements", "r²SCAN": -0.24, "HSE06": -0.22, "PBEsol": -0.22}, {"member": "hydroxylated monoclinic HfO₂(-111), with 2.3 terminal OH and 2.3 bridging OH per nm²", "note": "4f7/2 of surface Hf bonded to 6 O, and to O of the species; its own record has a doubt; its sort is unchecked against measurements", "r²SCAN": 0.19, "HSE06": 0.21, "PBEsol": 0.18}, {"member": "α-cristobalite SiO₂(101) with 4.9 single silanols per nm²", "note": "1s of surface O bonded to Si, and to Si of the species; its sort is unchecked against measurements", "r²SCAN": 0.11, "HSE06": 0.1, "PBEsol": 0.12}], "agreement": {"margin": 0.1, "all methods": {"on_each_member's_sign": {"agree": 3, "disagree": 0, "too_close_to_tell": 1}, "on_each_pair's_order": {"agree": 5, "disagree": 0, "too_close_to_tell": 1}}, "HSE06 against r²SCAN": {"on_each_member's_sign": {"agree": 3, "disagree": 0, "too_close_to_tell": 1}, "on_each_pair's_order": {"agree": 5, "disagree": 0, "too_close_to_tell": 1}, "mean_difference": 0.005, "mean_absolute_difference_as_percent_of_the_mean_size": 4.4, "mean_absolute_difference_in_changes_between_members_as_percent_of_their_mean_size": 3.6}, "PBEsol against r²SCAN": {"on_each_member's_sign": {"agree": 4, "disagree": 0}, "on_each_pair's_order": {"agree": 5, "disagree": 0, "too_close_to_tell": 1}, "mean_difference": -0.0125, "mean_absolute_difference_as_percent_of_the_mean_size": 8.0, "mean_absolute_difference_in_changes_between_members_as_percent_of_their_mean_size": 8.8}}}]}